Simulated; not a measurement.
{"formula": "NaSbTeS", "space_group": "R3m", "property": "orbital make-up of the electronic states", "method": {"name": "r²SCAN+rVV10, with Löwdin's projections of the states", "program": "our DFT code", "known_error": "In our tests on 61 crystals, our DFT code and VASP agreed within 0.05 eV on a centre and 1 point on a share nine times in ten, but another choice of orbitals often changes a share by 10 to 60% of itself, and typically moves a centre by 0.1 eV, or by 0.3 for an early metal's d and 0.7 for a metal's p."}, "notes": ["Our DFT code projects the states on free atoms' orbitals, made orthogonal by Löwdin's method, and our own script averages over energy, so counts and shares are approximate.", "A shell's centre is the mean energy of the middle 80% of its filled states, over all its element's atoms, and its marks are the means around their 10% and 90% points. Its count includes its share of the bonds, so a formally empty shell has one too.", "Energies are from the valence-band top, and states are counted down to −17 eV. A shell may have gaps between its marks, so its centre is a mean and needn't be a level. Weight in a distant band can pull a mark far out, and the centre too.", "The shares of the highest filled and the lowest empty state are means over any states that are degenerate with them. Those within 0.3 eV can differ, since a flatter band nearby can outweigh that state.", "The rest of the states lies in shells that aren't named, such as most elements' outer s, or in no orbital, as between the atoms. Most metals' empty p shells aren't projected on, so their neighbours' counts and shares take in part of that weight.", "These states are calculated without spin–orbit coupling, which would split Sb 5p and Te 5p.", "The remaining notes are on the crystal's structure and ground state.", "The gap in r²SCAN+rVV10 is typically 20 to 30% too narrow, by our tests.", "With spin–orbit coupling a gap in r²SCAN+rVV10 is usually too narrow, so it needn't be nearer the real one than the gap without."], "structure": {"cell": {"a": 4.162, "c": 21.269}, "sites": [["Na", "3a", 0, 0, 0], ["Sb", "3a", 0, 0, 0.4766], ["Te", "3a", 0, 0, 0.229], ["S", "3a", 0, 0, 0.7395]], "relaxed_in": "r²SCAN+rVV10", "starting_structure": "a calculated one from the Alexandria database"}, "values": {"filled_shells": {"Sb 5s": {"electrons_per_atom": 1.9, "centre_eV": -8.06, "lower_mark_eV": -12.2, "upper_mark_eV": -0.6}, "Sb 5p": {"electrons_per_atom": 2.5, "centre_eV": null, "lower_mark_eV": null, "upper_mark_eV": -1.9}, "Te 5s": {"electrons_per_atom": 1.8, "centre_eV": -10.65, "lower_mark_eV": -11.7, "upper_mark_eV": -7.2}, "Te 5p": {"electrons_per_atom": 4.5, "centre_eV": -2.05, "lower_mark_eV": -5.0, "upper_mark_eV": -0.5}, "S 3p": {"electrons_per_atom": 4.9, "centre_eV": -2.41, "lower_mark_eV": -4.8, "upper_mark_eV": -0.6}}, "shares_within_0.3_eV_of_the_valence_band_top_percent": {"S 3p": 40, "Te 5p": 36, "Sb 5s": 16, "Sb 5p": 4, "the rest": 3}, "shares_within_0.3_eV_of_the_conduction_band_bottom_percent": {"Sb 5p": 53, "Te 5p": 17, "Te 5s": 7, "S 3p": 3, "Sb 5s": 2, "the rest": 18}, "shares_of_the_highest_filled_state_percent": {"S 3p": 42, "Te 5p": 36, "Sb 5s": 17, "Sb 5p": 3, "the rest": 2}, "shares_of_the_lowest_empty_state_percent": {"Sb 5p": 55, "Te 5s": 13, "Te 5p": 11, "Sb 5s": 4, "S 3p": 1, "the rest": 16}}, "ground_state": {"method": "r²SCAN+rVV10", "program": "our DFT code", "energy_above_hull_meV_per_atom": 41, "magnetic_order": "none"}, "notes_on_the_results": {"notes": ["Part of Sb 5p lies far down, among the s bands, which pull its lower mark down to −10.3 eV, and can pull its centre too, which comes out at −4.05 eV, so neither is given as a value."]}, "run_times": {"this_property": ["Our DFT code, r²SCAN+rVV10 single point with density of states (4 atoms, 7×7×7 k-mesh, 16×16×16 k-mesh for the density of states): 20 s on 16 vCPUs (Intel Xeon)."]}}